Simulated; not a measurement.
{"formula": "La2MgZnTe5", "space_group": "Cmc2_1", "property": "Bader charges", "method": {"name": "r²SCAN+rVV10, with Bader's analysis of the density", "program": "our DFT code", "known_error": "In our tests on over 100 crystals, our DFT code's and VASP's mean charges of an element differed by 0.01 e in the median, and by about 0.3 e at most, in perchlorates, where our DFT code's match a calculation with all the electrons."}, "notes": ["Sites are numbered by element in the order of the structure's list, and are given only where an element's atoms differ by 0.05 e or more.", "A Bader charge is not an oxidation state: in a salt it's usually smaller, and in an alloy it also counts how the atoms share the space.", "Our own script averages the atoms' charges, and gives any maximum of the density on a bond between two like atoms of a non-metal or metalloid to those atoms.", "The values leave out spin–orbit coupling.", "The remaining notes are on the crystal's structure and ground state.", "Without spin–orbit coupling, a narrow gap in r²SCAN+rVV10 of a compound of Sb, Te, Hg or Tl can be too wide as well as too narrow.", "With spin–orbit coupling a gap in r²SCAN+rVV10 is usually too narrow, so it needn't be nearer the real one than the gap without."], "structure": {"cell": {"a": 4.366, "b": 19.011, "c": 12.95}, "sites": [["La", "4a", 0, 0.1132, 0], ["La", "4a", 0, 0.1307, 0.3839], ["Mg", "4a", 0, 0.2025, 0.6738], ["Zn", "4a", 0, 0.4367, 0.2318], ["Te", "4a", 0, 0.0468, 0.6246], ["Te", "4a", 0, 0.2861, 0.0231], ["Te", "4a", 0, 0.3103, 0.3335], ["Te", "4a", 0, 0.3544, 0.688], ["Te", "4a", 0, 0.4977, 0.9078]], "relaxed_in": "r²SCAN+rVV10", "starting_structure": "a calculated one from the Alexandria database"}, "values": {"mean_charges_e": {"La": 1.73, "Mg": 1.64, "Zn": 0.55, "Te": -1.13}, "charges_of_unlike_sites_e": {"Te1": -0.9, "Te2": -1.28, "Te3": -1.22, "Te4": -1.26, "Te5": -1.0}, "mean_basin_volumes_Å3": {"La": 23.3, "Mg": 6.7, "Zn": 15.6, "Te": 39.9}}, "ground_state": {"method": "r²SCAN+rVV10", "program": "our DFT code", "energy_above_hull_meV_per_atom": 21, "magnetic_order": "none"}, "run_times": {"this_property": ["Our DFT code, r²SCAN+rVV10 single point with Bader charges (18 atoms, 80 k-points): 41 s on 16 vCPUs (AMD EPYC)."]}}